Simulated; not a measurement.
{"formula": "(CH3NH3)2NaRuCl6", "space_group": "C2/m", "property": "magnetic ground state among collinear orders", "method": {"name": "r²SCAN+rVV10", "program": "dft", "known_error": "On insulators without a U in our tests, it told rightly whether a magnet has a net moment or is an antiferromagnet in 124 of 135, missed measured ordered moments by 0.4 μB on average, and gave an order to 9 of 22 that really have none. Its competing phases and elements may have used any of our builds. Put on one zero, their energies agreed within 0.13 meV per atom in nine of ten, but about one magnetic run in fifty ended in another state."}, "notes": ["The moments are spins alone, and a site's is that within a sphere whose radius is about 0.4 of its atom's shortest bond.", "Without a U, the gap in r²SCAN+rVV10 of a compound with moments on an open d shell can be several times too narrow."], "caution": "Some of these results are doubtful; see the notes after them.", "values": {"magnetic_order": "ferromagnetic", "kind_of_order_is_decided_in_this_method": false, "net_moment_μB_per_formula_unit": 1.0, "magnetisation_T": 0.039, "site_moments_μB": {"Ru": 0.74}, "list_of_orders_from_another_structure_or_filling": [{"order": "spins opposed in none of the Ru–Ru pairs at 6.76 Å, all at 7.06 Å and half at 7.23 Å", "energy_meV_per_magnetic_atom": -0.6}, {"order": "spins opposed in all of the Ru–Ru pairs at 6.76 Å, none at 7.06 Å and none at 7.23 Å", "energy_meV_per_magnetic_atom": -0.1}, {"order": "parallel spins", "energy_meV_per_magnetic_atom": 0}, {"order": "spins opposed in all of the Ru–Ru pairs at 6.76 Å, none at 7.06 Å and all at 7.23 Å", "energy_meV_per_magnetic_atom": 0.2}]}, "structure": {"cell": {"a": 12.608, "b": 7.062, "c": 6.761, "beta": 90.87}, "sites": [["Na", "2a", 0, 0, 0], ["Ru", "2c", 0, 0, 0.5], ["C", "4i", 0.3193, 0, 0.8707], ["N", "4i", 0.3385, 0, 0.6534], ["H", "4i", 0.2346, 0, 0.895], ["H", "4i", 0.2695, 0, 0.5699], ["H", "8j", 0.1192, 0.3836, 0.3898], ["H", "8j", 0.1451, 0.3741, 0.0645], ["Cl", "4i", 0.1558, 0, 0.3012], ["Cl", "8j", 0.0719, 0.238, 0.7102]], "relaxed_in": "r²SCAN+rVV10", "starting_structure": "a calculated one from the Open Quantum Materials Database"}, "ground_state": {"method": "r²SCAN+rVV10", "program": "dft", "energy_above_hull_meV_per_atom": 44}, "notes_on_the_results": {"notes": ["By their coarse meshes of k-points, the list's energies can be several meV off.", "The runs in the list of orders had another structure, spin state or filling of the orbitals than the ground state, so their energies don't measure the coupling of its spins.", "The lowest orders that were compared lie within 1 meV per magnetic atom of each other, so in this method the crystal would order only below about 10 K, if at all, unless other pairs of spins couple more strongly.", "The crystal's relaxation began in space group P-3m1 with 24 atoms in the primitive cell, and didn't keep that symmetry.", "The magnetic order is undecided, since the lowest states are too close to rank with confidence. One of them has opposed spins and no net moment, and the values are for another.", "No state is clearly lower than this one, of those found from 12 collinear starts. The list's distances and energies, per Ru, are from rougher runs with fewer k-points, on one structure close to the final one. With the two compared states relaxed and with the full k-points, the best other state lies 0.6 meV per Ru lower. That is so slight that parallel spins are shown by convention. In the rougher runs, an opposed order at −0.6 meV per Ru has a gap in r²SCAN+rVV10 that is 0.10 eV wider than parallel spins'. The list leaves out further states, from +0.3 up.", "The starting structure's symmetry leaves electrons in a partly filled degenerate level, so strains that split it were tried too, and led to this state.", "Parallel spins gain 155 meV per Ru on leaving the crystal's symmetry, under which the electrons share a degenerate level's orbitals equally. That comes from filling some of those orbitals rather than others, together with the distortion, and mostly from the filling if the atoms hardly move.", "Other spin states of Ru were relaxed from the one that is given, of a net 1 μB per Ru, with any net moment held. They kept its symmetry, so another distortion could lower them. The state of 3 μB lies 922 meV per Ru higher. Holding a net 5 μB per Ru in place of 1 costs 2.1 eV with no atom moved, so that wasn't relaxed.", "The ground state leaves out spin–orbit coupling, which is strong on Ru, and can change or remove the moments, and with them the order and any gap."]}}